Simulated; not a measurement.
{"formula": "C14H28N12O10", "space_group": "P-1", "property": "effective masses", "method": {"name": "r²SCAN+rVV10 without spin–orbit coupling or phonons, as the bare bands' conductivity masses, averaged over each edge's carriers at 300 K", "program": "The DFT code and BoltzTraP2 26.3.1"}, "notes": ["A carrier's mass is the harmonic mean over directions.", "The distance to the next band is the least at one k-point, among the states within 0.1 eV of the edge.", "Values are capped at 50 mₑ. A heavier mass is only rough, and the interpolation's noise can make it far too light.", "Coordinates of k are in the reciprocal axes of the conventional cell.", "The remaining notes are on the crystal's structure and ground state.", "In a crystal of molecules, the gap in r²SCAN+rVV10 was typically 35 to 45% narrower than by G₀W₀ in our tests."], "structure": {"cell": {"a": 6.912, "b": 7.775, "c": 9.535, "alpha": 88.04, "beta": 84.09, "gamma": 91.72}, "sites": [["C", "2i", 0.0564, 0.3989, 0.3156], ["C", "2i", 0.0651, 0.0545, 0.7056], ["C", "2i", 0.0862, 0.4583, 0.4605], ["C", "2i", 0.2593, 0.0591, 0.8944], ["C", "2i", 0.2748, 0.643, 0.035], ["C", "2i", 0.3547, 0.9212, 0.6938], ["C", "2i", 0.4194, 0.5289, 0.9574], ["H", "2i", 0.0003, 0.185, 0.8937], ["H", "2i", 0.1046, 0.5986, 0.8388], ["H", "2i", 0.1302, 0.3457, 0.5194], ["H", "2i", 0.1316, 0.9301, 0.4413], ["H", "2i", 0.1914, 0.8297, 0.2775], ["H", "2i", 0.2147, 0.5461, 0.4464], ["H", "2i", 0.1824, 0.1843, 0.0762], ["H", "2i", 0.3386, 0.4181, 0.9228], ["H", "2i", 0.3606, 0.4227, 0.6574], ["H", "2i", 0.3987, 0.0762, 0.0739], ["H", "2i", 0.3917, 0.2057, 0.3317], ["H", "2i", 0.4731, 0.7871, 0.5246], ["H", "2i", 0.4807, 0.6003, 0.8612], ["H", "2i", 0.475, 0.6664, 0.2708], ["O", "2i", 0.0989, 0.5471, 0.7389], ["O", "2i", 0.1211, 0.6776, 0.9774], ["O", "2i", 0.1738, 0.3062, 0.2521], ["O", "2i", 0.3092, 0.7011, 0.151], ["O", "2i", 0.4559, 0.3349, 0.6443], ["N", "2i", 0.0966, 0.1077, 0.8365], ["N", "2i", 0.0989, 0.8994, 0.3426], ["N", "2i", 0.1933, 0.9605, 0.6317], ["N", "2i", 0.2791, 0.1076, 0.0236], ["N", "2i", 0.3915, 0.9662, 0.8243], ["N", "2i", 0.4878, 0.8292, 0.6227]], "relaxed_in": "r²SCAN+rVV10", "starting_structure": "a measured one from the Crystallography Open Database"}, "values": {"electron_mass_mₑ": 3.4, "electron_masses_by_direction_mₑ": {"at 16° from [111]": 2.3, "at 15° from the normal to the bc plane": 3.2, "at 25° from the normal to the ac plane": 8.1}, "electron_density_of_states_mass_mₑ": 3.4, "effective_density_of_conduction_states_at_300_K_per_cm3": 1.6e+20, "conduction_bottom_at": "Γ", "distance_to_the_next_conduction_band_eV": 0.06, "hole_mass_mₑ": 8.4, "hole_masses_by_direction_mₑ": {"at 17° from the normal to the ab plane": 4.0, "at 17° from a": 11, "at 2° from the normal to the ac plane": "over 50"}, "hole_density_of_states_mass_mₑ": 9.4, "effective_density_of_valence_states_at_300_K_per_cm3": 7.3e+20, "valence_top_at": "near k = (0.19, −0.33, 0.04)", "distance_to_the_next_valence_band_eV": 0.01}, "ground_state": {"method": "r²SCAN+rVV10", "program": "dft", "energy_above_hull_meV_per_atom": 69, "magnetic_order": "none"}, "notes_on_the_results": {"notes": ["Holes, whose edge lies at a point near k = (0.19, −0.33, 0.04): 3.97 mₑ at 17° from the normal to the ab plane, 11.2 at 17° from a and 57 at 2° from the normal to the ac plane, with a harmonic mean of 8.37. Their density-of-states mass, with all bands and valleys, is 9.42 mₑ. At the edge's own wavevector, the next band lies 0.19 eV lower. Among the states within 0.1 eV of the edge, that vertical distance falls to about 0.01 eV.", "The remaining notes are on the crystal's structure and ground state.", "Its volume ends 8% smaller than in the measured structure from which it began. The calculation leaves out thermal and zero-point expansion."], "on_the_method": {"known_error": "We have no test on crystals of molecules or on bands as narrow as its electrons' and holes', whose masses depend strongly on the functional, and whose real carriers often hop as small polarons."}}, "run_times": {"this_property": ["r²SCAN+rVV10 single point with band energies, 6 runs (64 atoms, 24 k-points): from 8 s (bands at 1 k-point) to 49 s (bands at 320 k-points) on 16 vCPUs, summing to 3.0 min.", "BoltzTraP2, band interpolation and Boltzmann transport (64 atoms, 11 bands, 403 irreducible k-points): 10 s on 4 vCPUs (Intel Xeon).", "Together these used 48 vCPU-minutes."]}}